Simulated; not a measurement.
{"formula": "WNi2Ru", "space_group": "P4/mmm", "property": "relaxed structure and formation energy", "method": {"name": "r²SCAN", "program": "dft", "known_error": "On alloys and other crystals with few anions or none in our tests, it missed measured formation enthalpies by 0.05 eV per atom and volumes by 1.5% on average. Its competing phases and elements may have used any of our builds. Put on one zero, their energies agreed within 0.13 meV per atom in nine of ten, but about one magnetic run in fifty ended in another state."}, "notes": ["A learned potential took the relaxation's first steps, and DFT finished it. No distortion of lower symmetry was looked for, except any that an order of spins or orbitals brings, so the crystal may be unstable against one.", "The values with spin–orbit coupling rest on a further run, with no atom moved. All the others leave it out.", "The hull is built from a list of measured and predicted phases of these elements, in the same method. Most of those were relaxed by a learned potential and then loosely by DFT, which in a few left the potential's cell as it was.", "In our tests the cohesive energies of 22 transition metals missed by 0.4 eV per atom on average, and a compound carries its elements' errors in proportion.", "The states at the Fermi level are averaged over about 0.1 eV.", "The formation energy is relative to bcc W, ferromagnetic fcc Ni and hcp Ru.", "Our list of phases has no other structure of this formula, so none was compared."], "values": {"formation_energy_eV_per_atom": -0.009, "energy_above_hull_meV_per_atom": 53, "cohesive_energy_eV_per_atom": 5.9, "band_gap_eV": 0.0, "states_at_fermi_level_per_eV_per_atom": 0.63, "unenhanced_sommerfeld_coefficient_mJ_per_K2_per_mol_of_atoms": 1.47, "density_g_per_cm3": 13.38, "volume_Å3_per_atom": 12.48, "magnetic_order": "none", "formation_energy_with_spin_orbit_eV_per_atom": -0.004, "band_gap_with_spin_orbit_eV": 0.0, "states_at_fermi_level_with_spin_orbit_per_eV_per_atom": 0.63, "dimensions_of_bonding": 3, "is_polar": false, "nearest_neighbours_Å": {"Ni–Ni": 2.57, "W–Ru": 2.57}, "neighbours": {"W": "4 Ru at 2.57 Å and 8 Ni at 2.62 Å [cuboctahedron]", "Ni": "4 Ni at 2.57 Å, 4 W at 2.62 Å and 4 Ru at 2.62 Å [cuboctahedron]", "Ru": "4 W at 2.57 Å and 8 Ni at 2.62 Å [cuboctahedron]"}, "shortest_distances_of_other_pairs_Å": {"W–W": 3.63, "Ru–Ru": 3.63}, "lowest_mixture_of_other_formulas": [{"formula": "WNi3", "space_group": "Pmmn", "share_of_atoms": 0.667, "formation_energy_eV_per_atom": -0.068, "structure_is_by_analogy": true}, {"formula": "WRu3", "space_group": "P6_3/mmc", "share_of_atoms": 0.333, "formation_energy_eV_per_atom": -0.051, "structure_is_from": "the Materials Project"}], "energy_above_that_mixture_meV_per_atom": 53}, "structure": {"cell": {"a": 3.634, "c": 3.781}, "sites": [["W", "1a", 0, 0, 0], ["Ni", "2e", 0, 0.5, 0.5], ["Ru", "1c", 0.5, 0.5, 0]], "relaxed_in": "r²SCAN", "before_relaxation": {"source": "a calculated one from the Alexandria database", "space_group": "P4/mmm", "cell": {"a": 3.667, "c": 3.833}, "sites": [["W", "1a", 0, 0, 0], ["Ni", "2e", 0, 0.5, 0.5], ["Ru", "1c", 0.5, 0.5, 0]]}}, "notes_on_the_results": {"notes": ["No lower state came from starting with parallel or opposed spins."]}, "run_times": {"relaxation_and_ground_state": ["The learned potential PET-OMat, first guess at the structure, which DFT may not use (4 atoms): 12 s on 4 vCPUs (AMD EPYC).", "r²SCAN single point, 11 runs: from 7 s (4 atoms, 192 k-points, spin-polarised) to 27 s (8 atoms, 300 k-points, spin-polarised, light settings) on 4 vCPUs (Intel Xeon), summing to 2.5 min.", "r²SCAN relaxation (4 atoms, 686 k-points, 5 steps): 13 s on 4 vCPUs (Intel Xeon).", "r²SCAN relaxation (4 atoms, 3,888 k-points, 7 steps): 8 s on 16 vCPUs (AMD EPYC).", "r²SCAN single point with band energies (4 atoms, 864 k-points, bands at 370 k-points): 11 s on 4 vCPUs (Intel Xeon).", "r²SCAN single point with density of states (4 atoms, 2,662 k-points): 17 s on 4 vCPUs (Intel Xeon).", "r²SCAN+SOC single point with density of states (4 atoms, 2,662 k-points): 11 s on 16 vCPUs (AMD EPYC).", "Together these used 19 vCPU-minutes."]}}